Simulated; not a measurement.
{"formula": "Sr2PbGe2", "space_group": "Cmmm", "property": "Bader charges", "method": {"name": "r²SCAN, with Bader's analysis of the density", "program": "our DFT code", "known_error": "In our tests on over 100 crystals, our DFT code's and VASP's mean charges of an element differed by 0.01 e in the median, and by about 0.3 e at most, in perchlorates, where our DFT code's match a calculation with all the electrons."}, "notes": ["A Bader charge is not an oxidation state: in a salt it's usually smaller, and in an alloy it also counts how the atoms share the space.", "Our own script averages the atoms' charges, and gives any maximum of the density on a bond between two like atoms of a non-metal or metalloid to those atoms.", "Electrons between the atoms, as in an electride, count as an atom's unless the density has a maximum there.", "The values leave out spin–orbit coupling."], "structure": {"cell": {"a": 4.017, "b": 15.405, "c": 4.696}, "sites": [["Sr", "4i", 0, 0.1316, 0], ["Pb", "2c", 0.5, 0, 0.5], ["Ge", "4j", 0, 0.2985, 0.5]], "relaxed_in": "r²SCAN", "starting_structure": "a calculated one from the Materials Project"}, "values": {"mean_charges_e": {"Sr": 1.35, "Pb": -0.85, "Ge": -0.92}, "mean_basin_volumes_Å3": {"Sr": 21.0, "Pb": 44.6, "Ge": 29.4}}, "ground_state": {"method": "r²SCAN", "program": "our DFT code", "energy_above_hull_meV_per_atom": 0, "magnetic_order": "none"}, "run_times": {"this_property": ["Our DFT code, r²SCAN single point with Bader charges (5 atoms, 576 k-points): 16 s on 4 vCPUs (AMD EPYC)."]}}